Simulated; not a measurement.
{"material": "amorphous SiO₂/largely crystalline HfO₂ with an oxide layer of 75% Ca and 25% Sc", "family": "dipole layers between amorphous silica and largely crystalline hafnia", "design": {"dopant": "Ca", "codopant": "Sc", "share": 25}, "added_cations_1e14_per_cm2": {"Ca": 5.44, "Sc": 1.81}, "method": "Learned potentials made this structure. NEP89 quenched the two films, and PET-MAD relaxed them, and then, with every mass set to 25 u, melted the middle of the stack at 5000 K, held it at 3200 K for 4.5 ps, cooled it to 1400 K in 9 ps and then to 100 K, and relaxed it. r²SCAN at 500 eV (PAW, Γ point, dipole correction) then relaxed it for up to 12 steps, towards 0.12 eV/Å. Atoms tagged 0 stayed where the potentials put them, and those tagged 2 moved as one body. The undoped stacks' and crystalline oxides' values were calculated beforehand in the DFT code, with the same PAW files. A threshold shift is the vacuum step of a blank, which is the same stack with a layer of HfO₂, less this stack's.", "check_against_measurements": "This method missed its check: for six elements, differences between mean shifts were 0.32 V off, where 0.25 was allowed and predicting no change gives 0.44. That supports a large change's direction, and not its size. The other quantities are unchecked. No measured shift was compared for Ca. Measured with Sc alone, in other stacks: −0.05 V for a whole film of its oxide, with fixed charge taken out (Adachi et al., ECS Transactions 11(4), 157, 2007).", "limits": "There is no silicon channel, gate metal or fixed charge, and the layer was put at the interface by hand. The potentials have no explicit long-range electrostatics. PET-MAD's energies favour large dipoles more than r²SCAN's do, so it probably exaggerates differences between layers. The slab's free faces can set its gap. The melt's height is fixed by an assumed volume for each oxide, which the added thickness mostly repeats.", "note": "This is one small glass. Its step scatters from glass to glass by 0.6 to 1.2 V, depending on the layer, so only the mean of many is a prediction. A state's shares are as the DFT code divides it among the atoms, and another division would give other shares.", "zero_of_the_shifts": "The blank only adds HfO₂ to HfO₂, which should shift nothing, yet its vacuum step lies 0.26 ± 0.05 V from that of the stack with no layer, for an unknown cause. So the zero of these shifts is unsure by about that much, and those from the blank were mostly more negative than the measured ones.", "threshold_shift_of_all_cells_V": {"mean": -0.64, "standard_error": 0.078, "cells": 128, "mean_from_the_stack_with_no_layer": -0.376}, "r2SCAN": {"vacuum_step_hafnia_less_silica_eV": -0.922, "slab_gap_eV": 3.79, "highest_filled_state_shares": {"O": 0.93, "Si": 0.0, "Hf": 0.03, "Ca": 0.03, "Sc": 0.0}, "lowest_empty_state_shares": {"O": 0.39, "Si": 0.0, "Hf": 0.6, "Ca": 0.0, "Sc": 0.0}, "threshold_shift_V": 0.148, "largest_force_left_eV_per_angstrom": 1.083, "dopants": {"Ca": {"effective_coordination_number": 4.72, "oxygen_bond_angstrom": 2.315, "share_of_its_oxygens_on_Si": 0.46, "share_of_its_oxygens_on_Hf": 0.65}, "Sc": {"effective_coordination_number": 5.03, "oxygen_bond_angstrom": 2.089, "share_of_its_oxygens_on_Si": 0.67, "share_of_its_oxygens_on_Hf": 0.5}}, "Si_O_Si_bridges": 42, "oxygens_on_one_Si": 12, "O_O_bonds": 0}, "structure_from_the_learned_potentials": {"cell_angstrom": [10.5, 10.5, 29.0], "elements": "O O O O O O Si O O O O Si O Si O O O O O O Si Si O O O Si O O Si Si O O Si O O O Si Si O O O Si O Si O Si O O O O O Si Si Si O O Si Si O Si O Si O Si O O O Si O O O Si O O O Hf O O O Hf Hf Hf O O O Hf Hf O O O O O O O O O O O Hf O O Hf O Hf O Hf O O Hf Hf O O Hf O O Hf Hf Hf O O O O O Hf Hf Hf O O O O O O Hf O O O Hf Hf O O Hf Hf O O Ca Ca O O O O O Ca Ca Sc O Ca Sc O Ca O O", "tags": "10001101011011010100010001101011110100110100101110011000110110110010001012112222121121221212222111111221211221212112211222212111121221121112221211111111111111111", "positions_angstrom": [[1.273, 4.347, 12.794], [0.661, 9.747, 8.357], [6.392, 0.08, 6.093], [7.056, 6.276, 7.982], [9.645, 1.08, 11.982], [7.152, 4.803, 12.169], [3.548, 4.322, 8.604], [1.699, 7.12, 13.125], [1.014, 5.761, 5.734], [1.883, 7.956, 9.63], [6.33, 8.76, 13.531], [2.032, 4.522, 6.033], [4.381, 4.488, 16.139], [6.625, 9.368, 10.142], [0.21, 8.219, 6.239], [8.833, 1.964, 9.589], [8.786, 9.761, 7.082], [4.916, 3.512, 11.647], [6.623, 9.384, 8.507], [3.448, 2.837, 9.252], [7.683, 5.137, 8.913], [5.609, 8.538, 12.139], [4.848, 4.446, 7.635], [6.923, 8.059, 6.157], [3.56, 4.6, 5.382], [1.498, 6.351, 9.289], [7.204, 2.2, 11.558], [0.083, 6.417, 8.146], [1.776, 9.629, 9.511], [8.781, 2.547, 8.107], [8.493, 5.904, 10.121], [1.846, 5.114, 15.611], [3.212, 7.104, 13.569], [4.194, 7.781, 12.482], [0.452, 0.403, 5.979], [1.637, 1.05, 13.178], [10.4, 6.648, 6.536], [6.131, 1.59, 6.66], [3.108, 5.692, 9.436], [0.531, 7.405, 15.659], [1.228, 3.154, 5.584], [0.578, 4.046, 11.378], [7.602, 1.926, 7.219], [0.953, 1.858, 6.546], [9.186, 6.198, 12.897], [5.069, 4.354, 6.028], [6.656, 4.134, 9.714], [6.6, 7.899, 10.928], [5.341, 9.856, 11.097], [2.431, 1.623, 7.155], [10.278, 2.245, 7.6], [0.76, 1.045, 11.808], [8.372, 1.263, 10.962], [3.51, 1.493, 8.347], [5.62, 2.829, 5.708], [5.017, 1.381, 7.813], [8.609, 5.365, 11.644], [6.411, 3.61, 11.257], [8.871, 6.285, 6.049], [3.213, 4.522, 15.018], [1.131, 2.509, 11.023], [7.275, 6.494, 6.391], [0.834, 5.276, 10.335], [1.94, 8.082, 16.159], [2.263, 4.556, 7.645], [8.531, 4.134, 7.975], [7.894, 10.271, 10.587], [10.399, 9.663, 6.912], [6.222, 5.468, 5.636], [3.064, 0.186, 9.156], [1.87, 9.678, 16.522], [7.186, 9.444, 6.972], [4.256, 0.882, 16.044], [4.056, 10.338, 23.606], [7.554, 9.225, 19.535], [9.396, 8.119, 19.454], [9.292, 2.691, 21.605], [7.552, 7.897, 23.561], [7.558, 10.34, 23.609], [5.803, 3.938, 23.189], [5.461, 2.77, 16.206], [7.555, 1.28, 22.084], [9.344, 4.201, 17.94], [7.529, 1.533, 19.923], [4.054, 2.645, 23.556], [0.444, 0.459, 17.946], [4.058, 6.525, 22.083], [9.305, 0.161, 21.795], [2.224, 7.235, 17.568], [4.053, 5.088, 23.614], [0.818, 9.44, 19.372], [2.298, 2.684, 21.603], [0.558, 5.084, 23.618], [9.3, 7.938, 21.603], [5.807, 0.162, 21.791], [4.148, 1.47, 19.921], [7.533, 4.135, 19.827], [5.857, 1.578, 17.927], [2.386, 2.88, 19.456], [7.695, 6.79, 19.886], [4.107, 3.93, 19.462], [5.808, 9.19, 23.181], [5.801, 2.688, 21.6], [5.892, 2.991, 19.506], [7.553, 5.089, 23.618], [9.079, 2.864, 19.491], [9.47, 6.81, 17.902], [0.548, 2.642, 23.559], [9.302, 3.939, 23.193], [5.711, 8.133, 19.447], [5.807, 5.409, 21.799], [3.795, 9.297, 19.376], [7.555, 6.528, 22.088], [3.956, 6.843, 19.993], [5.674, 9.496, 17.824], [2.309, 9.187, 23.181], [0.559, 6.522, 22.086], [7.55, 0.078, 18.025], [3.196, 2.936, 14.618], [2.314, 7.934, 21.596], [7.548, 2.646, 23.561], [4.062, 7.895, 23.554], [9.307, 5.412, 21.806], [2.224, 8.0, 19.551], [4.055, 1.276, 22.081], [0.313, 5.418, 17.109], [0.554, 6.862, 20.012], [9.416, 9.512, 17.828], [0.47, 1.827, 19.77], [0.564, 7.893, 23.553], [9.103, 1.538, 17.916], [2.307, 5.406, 21.796], [9.306, 9.191, 23.186], [2.373, 1.418, 18.029], [7.522, 6.456, 16.222], [0.556, 10.334, 23.612], [7.546, 5.658, 18.083], [4.148, 0.368, 18.177], [6.986, 3.028, 15.113], [2.303, 0.158, 21.792], [0.554, 1.274, 22.086], [2.304, 3.938, 23.189], [5.79, 6.714, 18.141], [5.808, 7.937, 21.596], [3.875, 5.581, 18.035], [8.854, 8.252, 15.975], [6.302, 3.981, 17.672], [1.595, 4.343, 18.353], [0.533, 1.409, 16.087], [9.812, 4.816, 15.421], [3.745, 5.559, 13.862], [9.151, 2.641, 15.889], [5.577, 9.384, 15.462], [2.219, 1.118, 15.204], [3.236, 7.908, 15.09], [3.103, 2.859, 12.352], [0.447, 5.842, 13.955], [1.212, 10.283, 10.888], [7.518, 5.211, 14.471], [7.557, 10.192, 16.106], [9.478, 3.972, 11.534]]}, "structure_after_r2SCAN": {"cell_angstrom": [10.5, 10.5, 29.0], "elements": "O O O O O O Si O O O O Si O Si O O O O O O Si Si O O O Si O O Si Si O O Si O O O Si Si O O O Si O Si O Si O O O O O Si Si Si O O Si Si O Si O Si O Si O O O Si O O O Si O O O Hf O O O Hf Hf Hf O O O Hf Hf O O O O O O O O O O O Hf O O Hf O Hf O Hf O O Hf Hf O O Hf O O Hf Hf Hf O O O O O Hf Hf Hf O O O O O O Hf O O O Hf Hf O O Hf Hf O O Ca Ca O O O O O Ca Ca Sc O Ca Sc O Ca O O", "tags": "10001101011011010100010001101011110100110100101110011000110110110010001012112222121121221212222111111221211221212112211222212111121221121112221211111111111111111", "positions_angstrom": [[1.16, 4.573, 12.784], [0.661, 9.747, 8.357], [6.392, 0.08, 6.093], [7.056, 6.276, 7.982], [9.655, 1.147, 11.998], [6.989, 4.896, 12.088], [3.548, 4.322, 8.604], [1.386, 7.451, 12.689], [1.014, 5.761, 5.734], [1.882, 7.982, 9.613], [5.938, 8.349, 13.43], [2.032, 4.522, 6.033], [4.547, 5.293, 15.529], [6.663, 9.443, 10.122], [0.21, 8.219, 6.239], [8.841, 1.986, 9.596], [8.786, 9.761, 7.082], [4.903, 3.417, 11.587], [6.623, 9.384, 8.507], [3.448, 2.837, 9.252], [7.683, 5.137, 8.913], [5.382, 8.637, 11.93], [4.848, 4.446, 7.635], [6.923, 8.059, 6.157], [3.56, 4.6, 5.382], [1.474, 6.387, 9.291], [7.234, 2.215, 11.578], [0.083, 6.417, 8.146], [1.772, 9.654, 9.512], [8.781, 2.547, 8.107], [8.433, 5.955, 10.103], [1.922, 5.818, 15.369], [2.89, 7.57, 13.11], [3.797, 8.277, 11.97], [0.452, 0.403, 5.979], [1.697, 1.296, 13.046], [10.4, 6.648, 6.536], [6.131, 1.59, 6.66], [3.073, 5.673, 9.464], [0.298, 7.925, 15.224], [1.228, 3.154, 5.584], [0.451, 4.195, 11.396], [7.602, 1.926, 7.219], [0.953, 1.858, 6.546], [8.903, 6.494, 12.81], [5.069, 4.354, 6.028], [6.669, 4.09, 9.684], [6.416, 7.956, 10.803], [5.464, 10.083, 11.086], [2.431, 1.623, 7.155], [10.278, 2.245, 7.6], [0.759, 1.188, 11.73], [8.393, 1.282, 10.966], [3.51, 1.493, 8.347], [5.62, 2.829, 5.708], [5.017, 1.381, 7.813], [8.451, 5.496, 11.66], [6.401, 3.59, 11.232], [8.871, 6.285, 6.049], [3.182, 5.172, 14.65], [1.012, 2.683, 10.972], [7.275, 6.494, 6.391], [0.74, 5.371, 10.328], [1.703, 8.606, 15.703], [2.263, 4.556, 7.645], [8.531, 4.134, 7.975], [7.98, 10.26, 10.589], [10.399, 9.663, 6.912], [6.222, 5.468, 5.636], [3.064, 0.186, 9.156], [1.681, 10.192, 16.075], [7.186, 9.444, 6.972], [4.042, 1.301, 15.637], [3.8, 10.956, 23.163], [7.309, 9.819, 19.045], [9.156, 8.751, 19.006], [9.036, 3.309, 21.162], [7.296, 8.516, 23.118], [7.302, 10.958, 23.166], [5.547, 4.557, 22.746], [5.22, 3.32, 15.761], [7.299, 1.898, 21.641], [9.179, 4.931, 17.768], [7.265, 2.107, 19.498], [3.798, 3.263, 23.113], [0.108, 1.085, 17.54], [3.802, 7.143, 21.64], [9.049, 0.779, 21.352], [1.968, 7.811, 17.144], [3.796, 5.706, 23.171], [0.545, 10.016, 18.93], [2.042, 3.303, 21.161], [0.302, 5.703, 23.176], [9.044, 8.557, 21.16], [5.551, 0.78, 21.349], [3.87, 2.04, 19.485], [7.244, 4.717, 19.451], [5.611, 2.099, 17.483], [2.178, 3.411, 19.014], [7.412, 7.397, 19.462], [3.888, 4.46, 18.877], [5.552, 9.808, 22.738], [5.545, 3.306, 21.158], [5.669, 3.535, 19.051], [7.297, 5.708, 23.175], [8.806, 3.465, 19.08], [9.204, 7.478, 17.467], [0.292, 3.261, 23.116], [9.046, 4.558, 22.75], [5.492, 8.662, 18.998], [5.551, 6.027, 21.356], [3.545, 9.87, 18.96], [7.299, 7.146, 21.646], [3.707, 7.404, 19.529], [5.41, 10.022, 17.387], [2.053, 9.805, 22.738], [0.303, 7.14, 21.643], [7.288, 0.634, 17.51], [3.199, 3.532, 14.505], [2.058, 8.552, 21.154], [7.292, 3.264, 23.118], [3.806, 8.514, 23.111], [9.05, 6.03, 21.363], [1.977, 8.593, 19.119], [3.799, 1.894, 21.638], [0.178, 6.058, 16.888], [0.308, 7.434, 19.551], [9.164, 10.135, 17.351], [0.216, 2.406, 19.31], [0.308, 8.511, 23.11], [8.78, 2.183, 17.442], [2.051, 6.025, 21.353], [9.05, 9.809, 22.743], [2.135, 1.975, 17.504], [7.371, 6.833, 15.779], [0.3, 10.952, 23.169], [7.346, 6.191, 17.681], [3.912, 0.909, 17.753], [6.677, 3.517, 14.642], [2.047, 0.777, 21.35], [0.298, 1.893, 21.643], [2.048, 4.556, 22.746], [5.574, 7.274, 17.66], [5.552, 8.555, 21.154], [3.649, 6.161, 17.528], [8.601, 8.692, 15.513], [6.172, 4.472, 17.232], [1.433, 4.925, 18.004], [0.21, 1.899, 15.683], [9.938, 5.208, 15.3], [3.607, 6.072, 13.336], [8.886, 3.256, 15.339], [5.266, 9.826, 15.101], [2.035, 1.573, 15.062], [2.961, 8.399, 14.602], [2.992, 3.162, 12.243], [0.211, 6.234, 13.754], [1.185, 10.397, 10.841], [6.23, 6.12, 14.02], [7.257, 10.613, 15.613], [9.363, 4.121, 11.645]]}, "run_times": ["melt and quench of 2 cells with the learned potential PET-MAD, 64 runs (161 atoms): 2,062 to 7,058 s each on 4 vCPUs (AMD EPYC, Intel Xeon).", "r²SCAN relaxation, 128 runs (161 atoms): 92 to 856 s each on 16 vCPUs (AMD EPYC, Intel Xeon).", "HSE06 single point, 4 runs (161 atoms): 427 to 442 s each on 16 vCPUs (AMD EPYC)."]}